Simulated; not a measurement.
{"formula": "Zr4VFe5", "space_group": "P4/mmm", "property": "relaxed structure and formation energy", "method": {"name": "r²SCAN", "program": "dft", "known_error": "On magnetic metals in our tests, it missed measured formation enthalpies by 0.08 eV per atom and volumes by 2% on average. Its competing phases and elements may have used any of our builds. Put on one zero, their energies agreed within 0.13 meV per atom in nine of ten, but about one magnetic run in fifty ended in another state."}, "notes": ["The hull is built from a list of measured and predicted phases of these elements, in the same method. Most of those were relaxed by a learned potential and then loosely by DFT, which in a few left the potential's cell as it was.", "In our tests the cohesive energies of 22 transition metals missed by 0.4 eV per atom on average, and a compound carries its elements' errors in proportion.", "The states at the Fermi level are averaged over about 0.1 eV.", "A label such as Zr1 counts that element's sites, in the structure's order.", "The formation energy is relative to ω-Zr (lower in r²SCAN than its usual form), bcc V and ferromagnetic bcc Fe.", "Our list of phases has no other structure of this formula, so none was compared.", "r²SCAN puts the magnetic metals Cr, Fe and Co too low in energy beside many of their compounds, so one that has been made can seem unstable, most of all where that element is among its competing phases. In our tests, the formation energies of CoSb, Co₂P, Zr₂Co, HfCo₂, FeGe, FeSi and Cr₃Si lay about 0.1 to 0.2 eV per atom above measured ones, but those of Pt's alloys with Cr or Fe (CrPt₃, FePt, FePt₃ and Fe₃Pt) lay about as far below.", "r²SCAN can give a metal moments that are too large, or that the real one lacks, and can choose the wrong order."], "caution": "Some of these results are doubtful; see the notes after them.", "structure": {"cell": {"a": 3.157, "c": 15.882}, "sites": [["Zr", "2g", 0, 0, 0.1974], ["Zr", "2g", 0, 0, 0.4], ["V", "1a", 0, 0, 0], ["Fe", "1d", 0.5, 0.5, 0.5], ["Fe", "2h", 0.5, 0.5, 0.0866], ["Fe", "2h", 0.5, 0.5, 0.2982]], "relaxed_in": "r²SCAN", "before_relaxation": {"source": "a guess, made by putting other elements into a known structure and scaling its cell", "space_group": "P4/mmm", "cell": {"a": 3.099, "c": 15.444}, "sites": [["Zr", "2g", 0, 0, 0.1981], ["Zr", "2g", 0, 0, 0.3992], ["V", "1a", 0, 0, 0], ["Fe", "1d", 0.5, 0.5, 0.5], ["Fe", "2h", 0.5, 0.5, 0.0958], ["Fe", "2h", 0.5, 0.5, 0.2982]]}}, "values": {"formation_energy_eV_per_atom": -0.012, "energy_above_hull_meV_per_atom": 140, "cohesive_energy_eV_per_atom": 5.09, "band_gap_eV": 0.0, "states_at_fermi_level_per_eV_per_atom": 0.57, "unenhanced_sommerfeld_coefficient_mJ_per_K2_per_mol_of_atoms": 1.34, "density_g_per_cm3": 7.29, "volume_Å3_per_atom": 15.83, "magnetic_order": "ferrimagnetic", "kind_of_order_is_decided_in_this_method": false, "net_moment_μB_per_formula_unit": 2.65, "dimensions_of_bonding": 3, "is_polar": false, "nearest_neighbours_Å": {"V–Fe": 2.62, "Zr–Fe": 2.74}, "neighbours": {"Zr1": "8 Fe (4 at 2.75 and 4 at 2.84 Å), 1 V at 3.13 Å and 5 Zr (4 at 3.16 and 1 at 3.22 Å)", "Zr2": "8 Fe (4 at 2.74 and 4 at 2.76 Å) and 6 Zr (4 at 3.16, 1 at 3.18 and 1 at 3.22 Å)", "V": "8 Fe at 2.62 Å, 2 Zr at 3.13 Å and 4 V at 3.16 Å", "Fe1": "8 Zr at 2.74 Å and 6 Fe (4 at 3.16 and 2 at 3.20 Å)", "Fe2": "4 V at 2.62 Å, 5 Fe (1 at 2.75 and 4 at 3.16 Å) and 4 Zr at 2.84 Å", "Fe3": "8 Zr (4 at 2.75 and 4 at 2.76 Å) and 5 Fe (4 at 3.16 and 1 at 3.20 Å)"}, "lowest_mixture_of_other_formulas": [{"formula": "ZrFe2", "space_group": "Fd-3m", "share_of_atoms": 0.6, "formation_energy_eV_per_atom": -0.199, "structure_is_from": "the Materials Project"}, {"formula": "ZrVFe", "space_group": "Imma", "share_of_atoms": 0.3, "formation_energy_eV_per_atom": -0.107, "structure_is_from": "Alexandria"}, {"formula": "Zr", "share_of_atoms": 0.1}], "energy_above_that_mixture_meV_per_atom": 140}, "notes_on_the_results": {"notes": ["DFT reaches this structure both by itself and after a learned potential has taken the relaxation's first steps. No distortion of lower symmetry was looked for, except any that an order of spins or orbitals brings, so the crystal may be unstable against one.", "The magnetic order is undecided, since the lowest states are too close to rank with confidence."]}, "run_times": {"relaxation_and_ground_state": ["The learned potential PET-OMat, first guess at the structure, which DFT may not use (10 atoms): 12 s on 4 vCPUs (AMD EPYC).", "r²SCAN single point, 3 runs (10 atoms, spin-polarised): from 34 s (64 k-points) to 13 min (288 k-points, light settings) on 4 vCPUs (AMD EPYC), summing to 17 min.", "r²SCAN single point, 3 runs (20 atoms, spin-polarised, light settings): from 3.0 min to 6.0 min (both of those: 200 k-points) on 16 vCPUs (AMD EPYC), summing to 15 min.", "r²SCAN relaxation, 4 runs (spin-polarised): from 15 s (10 atoms, 288 k-points, 5 steps) to 41 s (20 atoms, 120 k-points, 6 steps) on 16 vCPUs (AMD EPYC), summing to 1.7 min.", "r²SCAN relaxation (10 atoms, 98 k-points, spin-polarised, 6 steps): 43 s on 4 vCPUs (AMD EPYC).", "r²SCAN single point, 24 runs (10 atoms, light settings): from 15 s (324 k-points) to 58 s (324 k-points, spin-polarised) on 4 vCPUs (AMD EPYC), summing to 16 min.", "r²SCAN single point, 14 runs (spin-polarised): from 15 s (10 atoms, 576 k-points) to 1.8 min (20 atoms, 200 k-points, light settings) on 16 vCPUs (AMD EPYC), summing to 10 min.", "r²SCAN single point with band energies (10 atoms, 576 k-points, bands at 162 k-points, spin-polarised): 25 s on 16 vCPUs (AMD EPYC).", "Together these used 9.4 vCPU-hours."]}}